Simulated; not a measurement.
{"material": "P6₃/mmc TaS₂(0001) on I4/m Ta₄N₅(100)", "family": "joints between two conductors", "design": {"substrate": "Ta4N5", "film": "TaS2", "fit": 1}, "method": "One abrupt interface between two stoichiometric slabs in vacuum, at 0 K, with the film strained to the substrate. Indices are on the axes of each space group's standard setting. Each crystal was relaxed beforehand in r²SCAN+rVV10 in VASP. The learned potential PET-MAD ranked its faces and endings, and with D3 chose the arrangement, and but for magnetic metals and some other magnets set the film's thinning and inner displacements and each slab's far face, which DFT holds as they are. r²SCAN+rVV10 in our DFT code (PAW, 480 eV, dipole correction) relaxed up to 6 Å on each side of the interface, and the same atoms of each slab alone, for up to three pairs of endings. The values are those of the pair with the highest work of separation less the cost of its two cuts, which is the potential's less what the bare slabs gain in DFT.", "check_against_measurements": {"summary": "The works were compared with published values for 30 pairs. The 6 pairs of solid elements, whose values rest on estimated surface energies, were 0.27 J/m² off (root mean square), but the 24 of a metal on a carbide, nitride or boride, mostly measured as liquid drops and then raised by 28% (the median by which the solid metals' calculated surface energies exceed their liquids' measured surface tensions), were 1.3 J/m² too high on average, and their differences hardly beat predicting none (1.15 against 1.26 J/m²). The work functions of 41 faces, nearly all of elements, were 0.31 eV off, and 0.11 eV too low on average. Works between other compounds, and the distance, are unchecked. About a fifth of the library was added after this comparison: most of its magnets, ordered alloys and semimetals, every crystal of over 24 atoms, and those with Pr, Nd or a noble gas.", "properties": {"work of separation": {"bar": "missed, with an error in a change of 1.18 J/m², against a bar of 0.45 and 1.44 for predicting no change", "least_change_taken_as_resolved": "1.45 J/m²"}, "contact potential": {"bar": "missed, with an error in a change of 0.41 eV, against a bar of 0.30 and 0.82 for predicting no change", "least_change_taken_as_resolved": "0.45 eV"}}}, "warnings": ["Nothing tests how far the two crystals would react in time, or whether this interface could be grown. Other faces, endings or oxygen contents can give very different values."], "substrate": {"formula": "Ta4N5", "space_group": "I4/m", "lattice_lengths_A": [6.849, 6.849, 4.263], "face": "(100)", "cells_in_the_ending": 1, "outer_planes_before_relaxing": "TaN, TaN at 0.8 Å, TaN at 1.4 Å, TaN at 2.1 Å", "on_the_relaxed_bare_face": "each element's outermost atom lies at a depth of 0.0 Å for N and 0.3 Å for Ta", "bare_work_function_eV": 3.53}, "film": {"formula": "TaS2", "space_group": "P6_3/mmc", "lattice_lengths_A": [3.322, 3.322, 12.152], "face": "(0001)", "cells_in_the_ending": 1, "outer_planes_before_relaxing": "S, Ta at 1.6 Å", "on_the_relaxed_bare_face": "each element's outermost atom lies at a depth of 0.0 Å for S and 1.5 Å for Ta", "note": "The lattice lengths are the unstrained crystal's, and the bare levels the strained film's.", "bare_work_function_eV": 6.13}, "fit": "12 cells of TaS₂(0001) on 4 of Ta₄N₅(100), with [11-20] along [010], in 116.8 Å² and 216 atoms; the film is strained by +3.1% and −1.2% in the plane and −0.8% along its normal", "values": {"work_of_separation_J_per_m2": 1.59, "shortest_distance_across_A": 2.44, "contact_potential_eV": 2.6}, "standard_errors": {}, "definitions": {"work_of_separation_J_per_m2": "The energy to part the interface into two relaxed slabs, with the film still strained.", "shortest_distance_across_A": "The shortest distance between an atom of the substrate and one of the film.", "contact_potential_eV": "The film's work function less the substrate's, on the bare faces that join."}, "search": ["the learned potential PET-MAD, with D3's dispersion, relaxed 32 placings of 2 pairs of endings, and has a work of separation of 1.63 J/m² for this one", "Ta₄N₅ ends, before relaxing and in one cell of its face, in TaN, TaN at 0.8 Å, TaN at 1.4 Å, TaN at 2.1 Å", "TaS₂ ends, before relaxing and in one cell of its face, in S, Ta at 1.6 Å"], "other_endings": ["in the same DFT with Ta₄N₅ ending in N, TaN at 0.7 Å, TaN at 1.4 Å, TaN at 2.0 Å, which ranks 0.83 J/m² behind: contact potential +1.79 eV and work of separation 0.75 J/m², with a bare work function of 4.34 eV for Ta₄N₅ and S–N nearest across (its joined cell's furthest atom, of Ta, moved 0.69 Å)"], "bonding": "shortest distance across 2.44 Å (S–Ta, the film's atom first); contacts within 1.17 times their covalent radii and 0.7 Å of both atoms' shortest: S–Ta 8.6 per nm² at 2.44–3.11 Å", "structure": {"cell_A": [[0.0, 6.849, 0.0], [-17.051, 0.0, 0.0], [0.0, 0.0, 38.4]], "symbols": "N N Ta N Ta Ta N Ta N N N Ta N Ta Ta N Ta N N N Ta N Ta Ta N Ta N N N Ta N Ta Ta N Ta N N N Ta N Ta Ta N Ta N N N Ta N Ta Ta N Ta N N N Ta N Ta Ta N Ta N N N Ta N Ta Ta N Ta N N N Ta N Ta Ta N Ta N N N Ta N Ta Ta N Ta N N N Ta N Ta Ta N Ta N N N Ta N Ta Ta N Ta N N N Ta N Ta Ta N Ta N N N Ta N Ta Ta N Ta N N N Ta N Ta Ta N Ta N N N Ta N Ta Ta N Ta N S Ta S S Ta S S Ta S S Ta S S Ta S S Ta S S Ta S S Ta S S Ta S S Ta S S Ta S S Ta S S Ta S S Ta S S Ta S S Ta S S Ta S S Ta S S Ta S S Ta S S Ta S S Ta S S Ta S S Ta S", "substrate_atoms": 144, "positions_from_the_learned_potential_A": [[-12.78, 0.27, 7.11], [-10.65, 2.21, 7.76], [-12.79, 2.06, 7.89], [-12.78, 4.15, 8.15], [-10.65, 4.1, 8.65], [-12.78, 6.14, 8.67], [-10.65, 6.19, 9.14], [-10.65, 1.43, 9.8], [-12.79, 1.3, 9.76], [-10.66, 3.45, 10.47], [-12.79, 5.56, 11.11], [-10.66, 5.44, 11.23], [-10.66, 0.61, 11.91], [-12.79, 0.71, 11.93], [-10.66, 2.7, 12.42], [-12.79, 2.8, 12.59], [-12.79, 4.91, 13.18], [-10.66, 4.74, 13.28], [-12.79, 0.0, 13.9], [-10.66, 2.11, 14.53], [-12.79, 1.94, 14.62], [-12.79, 4.07, 15.22], [-10.66, 4.17, 15.39], [-12.79, 6.13, 15.9], [-10.66, 6.25, 15.86], [-10.65, 1.4, 16.59], [-12.79, 1.4, 16.66], [-10.67, 3.43, 17.32], [-12.8, 5.53, 18.17], [-10.66, 5.47, 17.98], [-10.66, 0.64, 18.78], [-12.78, 0.83, 18.57], [-10.68, 2.75, 19.17], [-12.8, 2.7, 19.43], [-12.79, 4.56, 19.99], [-10.66, 4.72, 19.95], [-8.52, 0.27, 7.11], [-6.39, 2.21, 7.76], [-8.52, 2.06, 7.89], [-8.52, 4.15, 8.15], [-6.39, 4.1, 8.65], [-8.52, 6.14, 8.67], [-6.39, 6.19, 9.14], [-6.39, 1.43, 9.8], [-8.52, 1.3, 9.76], [-6.39, 3.45, 10.47], [-8.52, 5.56, 11.11], [-6.39, 5.44, 11.23], [-6.39, 0.61, 11.91], [-8.53, 0.71, 11.93], [-6.39, 2.7, 12.42], [-8.53, 2.8, 12.59], [-8.53, 4.91, 13.18], [-6.39, 4.74, 13.28], [-8.53, 0.0, 13.9], [-6.39, 2.11, 14.53], [-8.53, 1.94, 14.62], [-8.52, 4.07, 15.23], [-6.39, 4.17, 15.39], [-8.53, 6.13, 15.9], [-6.4, 6.24, 15.86], [-6.38, 1.39, 16.59], [-8.52, 1.4, 16.67], [-6.36, 3.44, 17.32], [-8.52, 5.54, 18.03], [-6.35, 5.49, 18.01], [-6.41, 0.64, 18.79], [-8.53, 0.86, 18.6], [-6.38, 2.75, 19.15], [-8.53, 2.73, 19.42], [-8.55, 4.61, 19.86], [-6.41, 4.69, 19.93], [-4.26, 0.27, 7.11], [-2.13, 2.21, 7.76], [-4.26, 2.06, 7.89], [-4.26, 4.15, 8.15], [-2.13, 4.1, 8.65], [-4.26, 6.14, 8.67], [-2.13, 6.19, 9.14], [-2.13, 1.43, 9.8], [-4.26, 1.3, 9.76], [-2.13, 3.45, 10.47], [-4.26, 5.56, 11.11], [-2.13, 5.44, 11.23], [-2.13, 0.61, 11.91], [-4.26, 0.71, 11.93], [-2.13, 2.7, 12.42], [-4.26, 2.8, 12.59], [-4.26, 4.91, 13.18], [-2.13, 4.74, 13.28], [-4.26, 0.0, 13.9], [-2.13, 2.11, 14.53], [-4.26, 1.94, 14.62], [-4.26, 4.07, 15.22], [-2.14, 4.16, 15.39], [-4.26, 6.13, 15.89], [-2.12, 6.22, 15.87], [-2.15, 1.38, 16.57], [-4.26, 1.41, 16.67], [-2.17, 3.41, 17.32], [-4.26, 5.52, 18.35], [-2.16, 5.46, 18.02], [-2.13, 0.6, 18.75], [-4.28, 0.82, 18.59], [-2.14, 2.69, 19.14], [-4.25, 2.69, 19.49], [-4.31, 4.52, 20.27], [-2.07, 4.63, 19.9], [-17.04, 0.27, 7.11], [-14.92, 2.21, 7.76], [-17.05, 2.06, 7.89], [-17.05, 4.15, 8.15], [-14.92, 4.1, 8.65], [-17.04, 6.14, 8.67], [-14.91, 6.19, 9.14], [-14.92, 1.43, 9.8], [-17.05, 1.3, 9.76], [-14.92, 3.45, 10.47], [-17.05, 5.56, 11.11], [-14.92, 5.44, 11.23], [-14.92, 0.61, 11.91], [-17.05, 0.71, 11.93], [-14.92, 2.7, 12.42], [0.0, 2.8, 12.59], [0.0, 4.91, 13.18], [-14.92, 4.74, 13.28], [0.0, 0.0, 13.9], [-14.92, 2.11, 14.53], [0.0, 1.94, 14.62], [-0.01, 4.06, 15.22], [-14.92, 4.17, 15.38], [-17.05, 6.11, 15.91], [-14.92, 6.23, 15.84], [-14.92, 1.37, 16.57], [-0.01, 1.38, 16.65], [-14.92, 3.4, 17.29], [-0.02, 5.45, 18.09], [-14.96, 5.44, 17.96], [-14.92, 0.59, 18.74], [-17.04, 0.78, 18.56], [-14.93, 2.69, 19.1], [-0.0, 2.66, 19.33], [-17.0, 4.53, 19.98], [-14.94, 4.64, 19.89], [-3.54, 6.5, 31.29], [-1.62, 6.5, 29.74], [-3.53, 6.5, 28.2], [-2.66, 4.8, 25.25], [-1.75, 6.53, 23.63], [-2.83, 4.75, 22.31], [-6.38, 1.36, 31.29], [-4.47, 1.36, 29.74], [-6.37, 1.36, 28.2], [-5.5, 6.51, 25.29], [-4.54, 1.32, 23.7], [-5.45, 6.46, 22.14], [-3.54, 3.07, 31.29], [-1.62, 3.07, 29.74], [-3.53, 3.07, 28.2], [-2.65, 1.33, 25.23], [-1.77, 3.04, 23.74], [-2.66, 1.41, 22.07], [-6.38, 4.79, 31.29], [-4.47, 4.78, 29.74], [-6.37, 4.79, 28.2], [-5.52, 2.99, 25.27], [-4.67, 4.77, 23.83], [-5.52, 3.01, 22.18], [-9.22, 6.5, 31.29], [-7.31, 6.5, 29.74], [-9.22, 6.5, 28.2], [-8.32, 4.75, 25.26], [-7.38, 6.49, 23.75], [-8.4, 4.77, 22.28], [-12.06, 1.36, 31.29], [-10.15, 1.36, 29.74], [-12.06, 1.36, 28.2], [-11.2, 6.48, 25.37], [-10.25, 1.3, 23.8], [-11.21, 6.48, 22.26], [-9.22, 3.07, 31.29], [-7.31, 3.07, 29.74], [-9.22, 3.07, 28.2], [-8.33, 1.31, 25.3], [-7.43, 2.99, 23.75], [-8.36, 1.26, 22.18], [-12.06, 4.79, 31.29], [-10.15, 4.78, 29.74], [-12.06, 4.79, 28.2], [-11.2, 3.02, 25.34], [-10.3, 4.76, 23.84], [-11.15, 3.01, 22.25], [-14.9, 6.5, 31.29], [-12.99, 6.5, 29.74], [-14.9, 6.5, 28.2], [-14.07, 4.78, 25.27], [-13.08, 6.55, 23.83], [-13.84, 4.8, 22.31], [-0.69, 1.36, 31.29], [-15.83, 1.36, 29.74], [-0.69, 1.36, 28.2], [-16.89, 6.52, 25.13], [-15.94, 1.35, 23.61], [-16.93, 6.44, 21.94], [-14.9, 3.07, 31.29], [-12.99, 3.07, 29.74], [-14.9, 3.07, 28.2], [-14.12, 1.37, 25.28], [-13.08, 3.0, 23.79], [-14.0, 1.36, 22.14], [-0.69, 4.79, 31.29], [-15.83, 4.78, 29.74], [-0.69, 4.79, 28.2], [-16.86, 3.07, 25.18], [-15.93, 4.83, 23.67], [-16.91, 3.17, 22.16]], "relaxed_positions_A": [[-12.78, 0.27, 7.11], [-10.65, 2.21, 7.76], [-12.79, 2.06, 7.89], [-12.78, 4.15, 8.15], [-10.65, 4.1, 8.65], [-12.78, 6.14, 8.67], [-10.65, 6.19, 9.14], [-10.65, 1.43, 9.8], [-12.79, 1.3, 9.76], [-10.66, 3.45, 10.47], [-12.79, 5.56, 11.11], [-10.66, 5.44, 11.23], [-10.66, 0.61, 11.91], [-12.79, 0.71, 11.93], [-10.66, 2.7, 12.42], [-12.79, 2.8, 12.59], [-12.79, 4.91, 13.18], [-10.66, 4.74, 13.28], [-12.79, 0.0, 13.9], [-10.66, 2.11, 14.53], [-12.79, 1.94, 14.62], [-12.79, 4.04, 15.23], [-10.65, 4.17, 15.36], [-12.78, 6.12, 15.85], [-10.65, 6.26, 15.95], [-10.63, 1.43, 16.68], [-12.78, 1.32, 16.68], [-10.65, 3.45, 17.31], [-12.77, 5.58, 18.03], [-10.64, 5.42, 18.02], [-10.68, 0.62, 18.82], [-12.75, 0.87, 18.64], [-10.63, 2.78, 19.22], [-12.77, 2.77, 19.39], [-12.83, 4.65, 19.92], [-10.66, 4.77, 19.98], [-8.52, 0.27, 7.11], [-6.39, 2.21, 7.76], [-8.52, 2.06, 7.89], [-8.52, 4.15, 8.15], [-6.39, 4.1, 8.65], [-8.52, 6.14, 8.67], [-6.39, 6.19, 9.14], [-6.39, 1.43, 9.8], [-8.52, 1.3, 9.76], [-6.39, 3.45, 10.47], [-8.52, 5.56, 11.11], [-6.39, 5.44, 11.23], [-6.39, 0.61, 11.91], [-8.53, 0.71, 11.93], [-6.39, 2.7, 12.42], [-8.53, 2.8, 12.59], [-8.53, 4.91, 13.18], [-6.39, 4.74, 13.28], [-8.53, 0.0, 13.9], [-6.39, 2.11, 14.53], [-8.53, 1.94, 14.62], [-8.51, 4.04, 15.24], [-6.37, 4.17, 15.39], [-8.52, 6.12, 15.86], [-6.4, 6.26, 15.88], [-6.36, 1.42, 16.56], [-8.49, 1.31, 16.7], [-6.37, 3.44, 17.31], [-8.52, 5.59, 17.99], [-6.33, 5.49, 17.99], [-6.42, 0.68, 18.7], [-8.59, 0.88, 18.71], [-6.29, 2.78, 19.17], [-8.48, 2.79, 19.4], [-8.53, 4.69, 19.86], [-6.39, 4.76, 19.95], [-4.26, 0.27, 7.11], [-2.13, 2.21, 7.76], [-4.26, 2.06, 7.89], [-4.26, 4.15, 8.15], [-2.13, 4.1, 8.65], [-4.26, 6.14, 8.67], [-2.13, 6.19, 9.14], [-2.13, 1.43, 9.8], [-4.26, 1.3, 9.76], [-2.13, 3.45, 10.47], [-4.26, 5.56, 11.11], [-2.13, 5.44, 11.23], [-2.13, 0.61, 11.91], [-4.26, 0.71, 11.93], [-2.13, 2.7, 12.42], [-4.26, 2.8, 12.59], [-4.26, 4.91, 13.18], [-2.13, 4.74, 13.28], [-4.26, 0.0, 13.9], [-2.13, 2.11, 14.53], [-4.26, 1.94, 14.62], [-4.26, 4.02, 15.25], [-2.15, 4.12, 15.41], [-4.28, 6.09, 15.83], [-2.12, 6.19, 16.01], [-2.18, 1.4, 16.7], [-4.28, 1.23, 16.71], [-2.17, 3.45, 17.34], [-4.26, 5.49, 18.06], [-2.23, 5.48, 18.13], [-2.09, 0.6, 18.85], [-4.21, 0.73, 18.81], [-2.23, 2.7, 19.2], [-4.27, 2.79, 19.42], [-4.4, 4.88, 20.29], [-1.99, 4.62, 19.92], [-17.04, 0.27, 7.11], [-14.92, 2.21, 7.76], [-17.05, 2.06, 7.89], [-17.05, 4.15, 8.15], [-14.92, 4.1, 8.65], [-17.04, 6.14, 8.67], [-14.91, 6.19, 9.14], [-14.92, 1.43, 9.8], [-17.05, 1.3, 9.76], [-14.92, 3.45, 10.47], [-17.05, 5.56, 11.11], [-14.92, 5.44, 11.23], [-14.92, 0.61, 11.91], [-17.05, 0.71, 11.93], [-14.92, 2.7, 12.42], [0.0, 2.8, 12.59], [0.0, 4.91, 13.18], [-14.92, 4.74, 13.28], [0.0, 0.0, 13.9], [-14.92, 2.11, 14.53], [0.0, 1.94, 14.62], [-0.01, 4.03, 15.24], [-14.94, 4.18, 15.36], [-17.04, 6.09, 15.84], [-14.91, 6.25, 15.88], [-14.92, 1.37, 16.53], [-0.01, 1.31, 16.66], [-14.91, 3.4, 17.27], [-0.0, 5.54, 18.07], [-14.92, 5.38, 17.96], [-14.9, 0.61, 18.67], [-17.06, 0.84, 18.6], [-14.92, 2.74, 19.12], [0.0, 2.69, 19.34], [-16.93, 4.59, 19.97], [-14.91, 4.71, 19.96], [-3.47, 6.6, 31.28], [-1.56, 6.6, 29.73], [-3.47, 6.6, 28.19], [-2.55, 4.97, 25.21], [-1.64, 6.69, 23.59], [-2.74, 4.96, 22.25], [-6.31, 1.47, 31.28], [-4.4, 1.47, 29.73], [-6.31, 1.47, 28.19], [-5.37, 6.66, 25.26], [-4.45, 1.49, 23.66], [-5.37, 6.6, 22.09], [-3.47, 3.18, 31.28], [-1.56, 3.18, 29.73], [-3.47, 3.18, 28.19], [-2.54, 1.5, 25.16], [-1.66, 3.23, 23.68], [-2.56, 1.58, 22.02], [-6.31, 4.89, 31.28], [-4.4, 4.89, 29.73], [-6.31, 4.89, 28.19], [-5.4, 3.14, 25.25], [-4.56, 4.91, 23.79], [-5.44, 3.15, 22.14], [-9.15, 6.6, 31.28], [-7.24, 6.6, 29.73], [-9.15, 6.6, 28.19], [-8.23, 4.88, 25.25], [-7.25, 6.61, 23.74], [-8.31, 4.91, 22.27], [-11.99, 1.47, 31.28], [-10.08, 1.47, 29.73], [-11.99, 1.47, 28.19], [-11.1, 6.58, 25.34], [-10.16, 1.42, 23.81], [-11.06, 6.6, 22.25], [-9.15, 3.18, 31.28], [-7.24, 3.18, 29.73], [-9.15, 3.18, 28.19], [-8.22, 1.44, 25.28], [-7.3, 3.14, 23.74], [-8.26, 1.39, 22.19], [-11.99, 4.89, 31.28], [-10.08, 4.89, 29.73], [-11.99, 4.89, 28.19], [-11.1, 3.14, 25.31], [-10.2, 4.86, 23.82], [-11.01, 3.07, 22.21], [-14.84, 6.6, 31.28], [-12.92, 6.6, 29.73], [-14.83, 6.6, 28.19], [-13.94, 4.88, 25.21], [-12.97, 6.68, 23.78], [-13.71, 4.92, 22.27], [-0.63, 1.47, 31.28], [-15.76, 1.47, 29.73], [-0.62, 1.47, 28.19], [-16.8, 6.64, 25.1], [-15.85, 1.46, 23.58], [-16.85, 6.56, 21.86], [-14.84, 3.18, 31.28], [-12.92, 3.18, 29.73], [-14.83, 3.18, 28.19], [-14.04, 1.49, 25.22], [-12.96, 3.09, 23.74], [-13.92, 1.48, 22.07], [-0.63, 4.89, 31.28], [-15.76, 4.89, 29.73], [-0.62, 4.89, 28.19], [-16.75, 3.21, 25.13], [-15.82, 4.97, 23.63], [-16.79, 3.29, 22.15]], "largest_force_eV_per_A": 0.065}, "run_times": ["structure search with the learned potential PET-MAD and D3 (216 atoms): 304 s on 16 vCPUs (Intel Xeon).", "r²SCAN+rVV10 relaxation of a slab in our DFT code, 6 runs (72 to 216 atoms): 68 to 1,814 s each on 16 vCPUs (AMD EPYC, Intel Xeon).", "r²SCAN+rVV10 single point of a slab in our DFT code, 2 runs (216 atoms): 191 to 305 s each on 60 vCPUs (AMD EPYC, Intel Xeon).", "r²SCAN+rVV10 single point of a slab in our DFT code, 3 runs (72 to 144 atoms): 39 to 217 s each on 16 vCPUs (AMD EPYC, Intel Xeon)."]}